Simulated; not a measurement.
{"formula": "LiDySn", "space_group": "P6_3mc", "property": "Bader charges", "method": {"name": "r²SCAN, with Bader's analysis of the density", "program": "our DFT code", "known_error": "In our tests on ten compounds of lanthanides with 4f in the core, our DFT code's charge on the lanthanide was 0.03 to 0.08 e higher than VASP's, and no other element's differed by more."}, "notes": ["A Bader charge is not an oxidation state: in a salt it's usually smaller, and in an alloy it also counts how the atoms share the space.", "Our own script averages the atoms' charges, and gives any maximum of the density on a bond between two like atoms of a non-metal or metalloid to those atoms.", "Electrons between the atoms, as in an electride, count as an atom's unless the density has a maximum there.", "The values leave out spin–orbit coupling.", "The remaining notes are on the crystal's structure and ground state.", "Dy is calculated as trivalent, with its 4f electrons held in the core, so their moment and levels are left out. Its PAW file is pslibrary's, regenerated with an added f projector that was set by agreement with VASP.", "The ground state's values with spin–orbit coupling are our DFT code's without it, plus the changes that VASP finds in r²SCAN, since our DFT code can't add it with our PAW files that hold 4f electrons in the core."], "caution": "The crystal's structure or ground state is in some doubt; see the notes after the results.", "structure": {"cell": {"a": 9.315, "c": 7.349}, "sites": [["Li", "2b", "1/3", "2/3", 0], ["Li", "6c", 0.1668, 0.8332, 0.3818], ["Dy", "2a", 0, 0, 0.1729], ["Dy", "6c", 0.4883, 0.5117, 0.679], ["Sn", "2b", "1/3", "2/3", 0.4135], ["Sn", "6c", 0.1667, 0.8333, 0.9429]], "relaxed_in": "r²SCAN", "starting_structure": "a calculated one from the Materials Project"}, "values": {"mean_charges_e": {"Li": 0.84, "Dy": 1.44, "Sn": -2.28}, "mean_basin_volumes_Å3": {"Li": 3.6, "Dy": 20.1, "Sn": 45.3}}, "ground_state": {"method": "r²SCAN", "program": "our DFT code", "energy_above_hull_meV_per_atom": 0, "magnetic_order_without_4f_moments": "none"}, "notes_on_the_results": {"notes": ["The remaining notes are on the crystal's structure and ground state.", "The ground state's bands, in r²SCAN, touch or overlap only slightly, and that functional can close a real gap."]}, "run_times": {"this_property": ["Our DFT code, r²SCAN single point with Bader charges (24 atoms, 189 k-points): 25 s on 16 vCPUs (AMD EPYC)."]}}